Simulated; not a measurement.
{"formula": "VMnAlC", "space_group": "P-3m1", "property": "optical response and colour of a metal", "method": {"name": "r²SCAN", "program": "dft", "known_error": "In our tests on 21 metals, its reflectance near 633 nm missed the measured one by 4 percentage points in the median, but by 19 to 28 in copper, TiN and AuAl₂, and in an earlier test by 38 in VN."}, "notes": ["The spectrum is that of independent particles, without local fields or spin–orbit coupling. The free electrons' damping isn't calculated, but taken as 0.1 eV. The transitions between bands are smeared by 0.1 eV, and their lifetimes, which would smooth peaks and dips, are left out.", "A reflectance is a flat surface's at normal incidence, and the colour is that of its mirror reflection in daylight. They and ε are means over polarisations. The film is free-standing and has that mean ε, and the sunlight is AM1.5G. The sphere is far smaller than the wavelength, and a value for a range is a mean over photon energy.", "These are the figures of the magnetic order that is given, and can change much with that order. The plasma energy and colour can be far off if the moments are false.", "The lowest plasmon is taken as the first energy at which ε₁ rises through zero with an ε₂ under 2, or under 5 if that zero is sharp. The strongest peak of energy loss can lie far higher. Over 8 eV ε₁ often grazes zero, so the plasmon can be many eV wide, and another zero could have counted. Its energy hasn't been tested against measurement.", "The remaining notes are on the crystal's structure and ground state.", "r²SCAN can give a metal moments that are too large, or that the real one lacks, and can choose the wrong order."], "caution": "The crystal's structure or ground state is in some doubt; see the notes after the results.", "values": {"unscreened_plasma_energy_of_free_electrons_eV": 3.41, "least_unscreened_plasma_energy_over_polarisations_eV": 2.06, "polarisation_of_plasmon_and_onset": "across c", "lowest_plasmon_eV": 13.39, "interband_onset_eV": null, "reflectance_percent": {"450 nm": 48, "550 nm": 48, "633 nm": 49, "650 nm": 49}, "permittivity_at_633_nm": {"ε1": 8.9, "ε2": 20}, "interband_ε2": {"0.5 eV": 33, "0.75 eV": 28, "1 eV": 25, "1.25 eV": 26, "1.5 eV": 21, "2 eV": 20, "3 eV": 16, "5 eV": 14}, "colour_CIELAB": {"L*": 75, "a*": 1, "b*": 0, "C*": 1}, "sunlight_absorbed_by_an_opaque_piece_percent": 49, "daylight_through_a_10_nm_film_percent": 24, "width_of_hyperbolic_range_eV": 0.0, "absorption_of_a_small_sphere_in_water_um2_per_um3": {"400 to 700 nm": 12, "700 to 1350 nm": 5.0}, "mean_interband_ε2_from_800_to_2500_nm": 26}, "structure": {"cell": {"a": 2.873, "c": 12.943}, "sites": [["V", "2d", "1/3", "2/3", 0.0873], ["Mn", "2d", "1/3", "2/3", 0.4165], ["Al", "2d", "1/3", "2/3", 0.7471], ["C", "1a", 0, 0, 0], ["C", "1b", 0, 0, 0.5]], "relaxed_in": "r²SCAN", "starting_structure": "a calculated one from the Open Quantum Materials Database"}, "ground_state": {"method": "r²SCAN", "program": "dft", "energy_above_hull_meV_per_atom": 65, "magnetic_order": "ferromagnetic", "kind_of_order_is_decided_in_this_method": false}, "notes_on_the_results": {"notes": ["The free electrons' plasma energy is 3.41 eV (3.9 across c and 2.1 along c). The plasmon is given for light polarised across c, where the crystal conducts best. That polarisation's ε₁ first rises through zero at 0.78 eV, but with an ε₂ of 28 that is too damped to count as a plasmon. The lowest zero that is sharp, or has little loss, is the plasmon at 13.39 eV.", "Up to 8 eV, the mean ε₂ of the transitions between bands has a local peak of 17 at 4.0 eV. For light polarised across c, the ε₂ of the transitions between bands is already over 1 at 0.3 eV, the lowest energy that is looked at, so no onset is given. A clear window, in which it stays under 1 just above the plasmon, is looked for only where the plasmon lies under 5 eV.", "At 633 nm, depending on the polarisation, it reflects 48% across c and 51% along c, a contrast of 2 points by the unrounded values.", "The absorption of a small sphere of it in water has no strong, clear peak between 0.5 and 5 eV, but rises to 35 μm² per μm³ by 5 eV. The sphere's plasmon needs ε₁ near −3.5 and a small ε₂.", "From 0.3 eV, the lowest energy that is looked at, to 0.78 eV, ε₁ is negative for one polarisation and positive for another, and that is the widest of several such stretches. But to count as hyperbolic it has to be larger in size than ε₂ in both, and no such range is 0.05 eV wide. Within that stretch it comes nearest at 0.46 eV, where ε is −34 + 46i across c and 25 + 38i along c.", "The remaining notes are on the crystal's structure and ground state.", "The magnetic order is undecided, since the lowest states are too close to rank with confidence."]}, "run_times": {"this_property": ["r²SCAN single point with independent-particle optics (8 atoms, 1,156 k-points, 89 bands, k·p interpolation between the k-points, spin-polarised): 33 s on 16 vCPUs (AMD EPYC)."]}}